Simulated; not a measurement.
{"formula": "Rb3PdF6", "space_group": "P2_1/c", "property": "altermagnetism and spin splitting", "method": {"name": "r²SCAN", "program": "dft", "known_error": "Its classing of a given order agreed with a second analysis for all 137 antiferromagnets in our tests, so it is as sure as the calculated order and structure."}, "notes": ["The remaining notes are on the crystal's structure and ground state.", "r²SCAN can choose the wrong magnetic order, or give one to a crystal that really has none."], "caution": "The crystal's structure or ground state is in some doubt; see the notes after the results.", "structure": {"cell": {"a": 6.259, "b": 6.222, "c": 11.518, "beta": 122.42}, "sites": [["Rb", "2a", 0, 0, 0], ["Rb", "4e", 0.2566, 0.0095, 0.7501], ["Pd", "2d", 0.5, 0, 0.5], ["F", "4e", 0.2042, 0.1253, 0.4914], ["F", "4e", 0.2952, 0.0042, 0.2741], ["F", "4e", 0.3687, 0.7111, 0.4936]], "relaxed_in": "r²SCAN", "starting_structure": "a calculated one from the Alexandria database"}, "values": {"is_altermagnet": false, "largest_spin_moment_within_a_sphere_μB": 0.61, "best_other_order_less_best_altermagnet_meV_per_magnetic_atom": -0.8}, "ground_state": {"method": "r²SCAN", "program": "dft", "energy_above_hull_meV_per_atom": 14, "magnetic_order": "antiferromagnetic"}, "notes_on_the_results": {"notes": ["In the calculated order, spins are parallel out to 6.26 Å, and opposed in half of the Pd–Pd pairs at 6.55 Å and in half at 6.59 Å. The real crystal's pattern can be another.", "It isn't an altermagnet, since a translation takes one spin's atoms to the other's, which makes the two spins' bands the same at every k-point. Of the orders that were searched, the best altermagnet lies 0.8 meV per Pd higher. That compares the best order of each sort on the structure and k-points of the search's rougher runs, and so leaves out what each gains by relaxing.", "The remaining notes are on the crystal's structure and ground state.", "Without a U, the gap in r²SCAN of a compound with moments on an open d shell can be several times too narrow."]}}